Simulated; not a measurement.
{"formula": "Nb2Co4P3", "space_group": "P-62m", "property": "relaxed structure and formation energy", "method": {"name": "r²SCAN", "program": "dft", "known_error": "On magnetic metals in our tests, it missed measured formation enthalpies by 0.08 eV per atom and volumes by 2% on average. Its competing phases and elements may have used any of our builds. Put on one zero, their energies agreed within 0.13 meV per atom in nine of ten, but about one magnetic run in fifty ended in another state."}, "notes": ["A learned potential took the relaxation's first steps, and DFT finished it. No distortion of lower symmetry was looked for, except any that an order of spins or orbitals brings, so the crystal may be unstable against one.", "The hull is built from a list of measured and predicted phases of these elements, in the same method. Most of those were relaxed by a learned potential and then loosely by DFT, which in a few left the potential's cell as it was.", "In our tests the cohesive energies of 22 transition metals missed by 0.4 eV per atom on average, and a compound carries its elements' errors in proportion.", "The states at the Fermi level are averaged over about 0.1 eV.", "A label such as Nb1 counts that element's sites, in the structure's order.", "The formation energy is relative to bcc Nb, ferromagnetic fcc Co (lower in r²SCAN than its usual form) and black P (measured enthalpies usually start from red P or else from white P, which lies higher).", "Our list of phases has no other structure of this formula, so none was compared.", "r²SCAN puts the magnetic metals Cr, Fe and Co too low in energy beside many of their compounds, so one that has been made can seem unstable, most of all where that element is among its competing phases. In our tests, the formation energies of CoSb, Co₂P, Zr₂Co, HfCo₂, FeGe, FeSi and Cr₃Si lay about 0.1 to 0.2 eV per atom above measured ones, but those of Pt's alloys with Cr or Fe (CrPt₃, FePt, FePt₃ and Fe₃Pt) lay about as far below.", "r²SCAN can give a metal moments that are too large, or that the real one lacks, and can choose the wrong order."], "values": {"formation_energy_eV_per_atom": -0.742, "energy_above_hull_meV_per_atom": 4, "cohesive_energy_eV_per_atom": 5.4, "band_gap_eV": 0.0, "states_at_fermi_level_per_eV_per_atom": 0.34, "unenhanced_sommerfeld_coefficient_mJ_per_K2_per_mol_of_atoms": 0.8, "density_g_per_cm3": 7.87, "volume_Å3_per_atom": 12.06, "magnetic_order": "ferromagnetic", "kind_of_order_is_decided_in_this_method": true, "net_moment_μB_per_formula_unit": 2.5, "dimensions_of_bonding": 3, "is_polar": false, "nearest_neighbours_Å": {"Co–P": 2.07, "Nb–P": 2.43}, "neighbours": {"Nb1": "6 P at 2.72 Å, 9 Co (6 at 2.92 and 3 at 3.04 Å) and 5 Nb (3 at 3.48 and 2 at 3.58 Å) [NbP₆ trigonal prism]", "Nb2": "5 P (1 at 2.43 and 4 at 2.58 Å), 8 Co (4 at 2.68 and 4 at 2.74 Å) and 4 Nb (2 at 3.48 and 2 at 3.58 Å) [1 more P at 3.18 Å]", "Nb3": "6 P at 2.74 Å, 10 Co at 2.74 to 3.18 Å and 4 Nb (2 at 3.58 and 2 at 3.61 Å) [NbP₆ trigonal prism]", "Co1": "3 P at 2.07 Å and 6 Nb at 2.74 Å [CoP₃ trigonal plane]", "Co2 and Co3": "4 P at 2.14 to 2.28 Å, 4 Co at 2.57 Å and 4 Nb at 2.68 to 3.04 Å [CoP₄ tetrahedron, angles 102 to 113°]", "Co4": "4 P (1 at 2.17, 1 at 2.22 and 2 at 2.37 Å), 3 Co (2 at 2.57 and 1 at 2.62 Å) and 5 Nb (2 at 2.74, 2 at 2.92 and 1 at 3.18 Å) [CoP₄ tetrahedron, angles 98 to 117°]", "P1": "5 Co (1 at 2.07, 2 at 2.14 and 2 at 2.22 Å) and 4 Nb at 2.74 Å", "P2": "6 Co (2 at 2.15 and 4 at 2.37 Å) and 3 Nb (1 at 2.43 and 2 at 2.74 Å)", "P3": "5 Co at 2.17 to 2.28 Å and 4 Nb (2 at 2.58 and 2 at 2.72 Å)"}, "lowest_mixture_of_other_formulas": [{"formula": "NbCoP", "space_group": "Pnma", "share_of_atoms": 0.533, "formation_energy_eV_per_atom": -0.879, "structure_is_from": "the Materials Project"}, {"formula": "Nb2Co12P7", "space_group": "P-6", "share_of_atoms": 0.467, "formation_energy_eV_per_atom": -0.593, "structure_is_from": "the Materials Project"}], "energy_above_that_mixture_meV_per_atom": 4}, "structure": {"cell": {"a": 11.842, "c": 3.575}, "sites": [["Nb", "2c", "1/3", "2/3", 0], ["Nb", "3f", 0.4439, 0, 0], ["Nb", "3g", 0.8242, 0, 0.5], ["Co", "1a", 0, 0, 0], ["Co", "3g", 0.275, 0, 0.5], ["Co", "6j", 0.1795, 0.3698, 0], ["Co", "6k", 0.1278, 0.6434, 0.5], ["P", "3f", 0.1751, 0, 0], ["P", "3f", 0.6494, 0, 0], ["P", "6k", 0.1727, 0.4825, 0.5]], "relaxed_in": "r²SCAN", "before_relaxation": {"source": "a calculated one from the Materials Project", "space_group": "P-62m", "cell": {"a": 11.918, "c": 3.607}, "sites": [["Nb", "2c", "1/3", "2/3", 0], ["Nb", "3f", 0.4477, 0, 0], ["Nb", "3g", 0.8239, 0, 0.5], ["Co", "1a", 0, 0, 0], ["Co", "3g", 0.2758, 0, 0.5], ["Co", "6j", 0.1786, 0.3706, 0], ["Co", "6k", 0.1291, 0.646, 0.5], ["P", "3f", 0.1758, 0, 0], ["P", "3f", 0.6503, 0, 0], ["P", "6k", 0.1718, 0.4839, 0.5]]}}, "notes_on_the_results": {"notes": ["Through its 6 P, Nb1 shares faces with 2 Nb, edges with 3 Nb and 9 Co, and corners with 6 Nb (Nb–P–Nb 140°) and 12 Co. Through its 5 P, Nb2 shares edges with 4 Nb and 8 Co, and corners with 6 Nb (Nb–P–Nb 139 to 140°) and 10 Co. Through its 6 P, Nb3 shares faces with 2 Nb, edges with 2 Nb and 10 Co, and corners with 6 Nb (Nb–P–Nb 136 to 139°) and 12 Co. Through its 3 to 4 P, each Co shares edges with 4 to 6 Nb and 0 to 4 Co, and corners with 0 to 8 Nb and 8 to 12 Co (Co–P–Co 98 to 139°).", "The relaxed crystal is itself among the listed phases, one from the Materials Project, and the Materials Project or the COD lists a sample in its space group."]}, "run_times": {"relaxation_and_ground_state": ["The learned potential PET-OMat, first guess at the structure, which DFT may not use (36 atoms): 13 s on 4 vCPUs (AMD EPYC).", "r²SCAN single point (36 atoms, 28 k-points, spin-polarised): 96 s on 4 vCPUs (AMD EPYC).", "r²SCAN single point, 10 runs: from 26 s (36 atoms, 176 k-points, light settings) to 7.0 min (72 atoms, 88 k-points, spin-polarised, light settings) on 16 vCPUs (AMD EPYC), summing to 28 min.", "r²SCAN single point, 2 runs (72 atoms, 252 k-points, spin-polarised): 6.7 to 7.7 min each on 32 vCPUs (AMD EPYC).", "r²SCAN relaxation, 3 runs (spin-polarised, 5 steps): from 2.5 min (36 atoms, 176 k-points) to 11 min (72 atoms, 54 k-points) on 16 vCPUs (AMD EPYC), summing to 18 min.", "r²SCAN single point, 4 runs (spin-polarised, light settings): from 4.7 min (36 atoms, 176 k-points) to 25 min (72 atoms, 96 k-points) on 32 vCPUs, summing to 76 min.", "r²SCAN single point, 4 runs (36 atoms, 176 k-points, spin-polarised, light settings): 2.5 to 17 min each on 16 vCPUs (AMD EPYC), summing to 38 min.", "r²SCAN single point, with its SCF unconverged, 4 runs (spin-polarised, light settings): from 12 min (36 atoms, 176 k-points) to 24 min (72 atoms, 96 k-points) on 16 vCPUs (AMD EPYC), summing to 81 min.", "r²SCAN single point with band energies, 2 runs (36 atoms, 504 k-points, spin-polarised): 2.6 min (bands at 21 k-points) and 4.0 min (bands at 70 k-points) on 16 vCPUs (AMD EPYC).", "Together these used 94 vCPU-hours."]}}